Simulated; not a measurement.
{"formula": "Mg5RhAu2In2", "space_group": "P4/mbm", "property": "orbital make-up of the electronic states", "method": {"name": "r²SCAN, with Löwdin's projections of the states", "program": "our DFT code", "known_error": "In our tests on 61 crystals, our DFT code and VASP agreed within 0.05 eV on a centre and 1 point on a share nine times in ten, but another choice of orbitals often changes a share by 10 to 60% of itself, and typically moves a centre by 0.1 eV, or by 0.3 for an early metal's d and 0.7 for a metal's p."}, "notes": ["Our DFT code projects the states on free atoms' orbitals, made orthogonal by Löwdin's method, and our own script averages over energy, so counts and shares are approximate.", "A shell's centre is the mean energy of the middle 80% of its filled states, over all its element's atoms, and its marks are the means around their 10% and 90% points. Its count includes its share of the bonds, so a formally empty shell has one too.", "Energies are from the Fermi level, and states are counted down to −12 eV, or −17 for In 5s and In 5p. A shell may have gaps between its marks, so its centre is a mean and needn't be a level. Weight in a distant band can pull a mark far out, and the centre too.", "Densities of states are of both spins, and are converged to about 5%, except beside narrow peaks and in dips. Those at the Fermi level are averaged over about 0.1 eV, so beside a steep edge they take in its tail.", "These states are calculated without spin–orbit coupling, which would split Au 5d and In 5p."], "caution": "Some of these results are doubtful; see the notes after them.", "structure": {"cell": {"a": 11.227, "c": 3.167}, "sites": [["Mg", "2c", 0, 0.5, 0.5], ["Mg", "8j", 0.046, 0.1857, 0.5], ["Rh", "2a", 0, 0, 0], ["Au", "4g", 0.3617, 0.8617, 0], ["In", "4g", 0.1785, 0.6785, 0]], "relaxed_in": "r²SCAN", "starting_structure": "a calculated one from the Alexandria database"}, "values": {"filled_shells": {"Rh 4d": {"electrons_per_atom": 9.0, "centre_eV": -2.07, "lower_mark_eV": -3.1, "upper_mark_eV": -1.1}, "Au 5d": {"electrons_per_atom": 9.8, "centre_eV": -5.22, "lower_mark_eV": -5.9, "upper_mark_eV": -4.2}, "In 5s": {"electrons_per_atom": 1.5, "centre_eV": -5.17, "lower_mark_eV": -8.0, "upper_mark_eV": -1.5}, "In 5p": {"electrons_per_atom": 2.7, "centre_eV": -2.9, "lower_mark_eV": -6.5, "upper_mark_eV": -0.5}}, "states_at_the_fermi_level_per_eV_per_atom": 0.35, "mean_states_per_eV_per_atom_in_ranges_from_the_fermi_level": {"−1.5 to 0 eV": 0.43, "−0.3 to 0 eV": 0.34, "0 to 0.3 eV": 0.29, "0 to 1.5 eV": 0.31}, "shares_at_the_fermi_level_percent": {"In 5p": 34, "Rh 4d": 12, "In 5s": 5, "Au 5d": 3, "the rest": 46}, "states_at_the_fermi_level_per_eV_per_atom_of_its_element": {"Rh 4d": 0.43, "Au 5d": 0.046, "In 5s": 0.089, "In 5p": 0.6}}, "ground_state": {"method": "r²SCAN", "program": "our DFT code", "energy_above_hull_meV_per_atom": 94, "magnetic_order": "none"}, "notes_on_the_results": {"notes": ["Within 1.5 eV of the Fermi level the density of states, per eV and atom and averaged over about 0.1 eV, is highest (0.66) at −1.25 eV. Within 1.5 eV of the Fermi level it is lowest (0.28) at +1.40 eV.", "The rest of the states lies in shells that aren't named, such as most elements' outer s, or in no orbital, as between the atoms. At the Fermi level it is so large that the named shells are a poor description. Most metals' empty p shells aren't projected on, so their neighbours' counts and shares take in part of that weight."]}, "run_times": {"this_property": ["Our DFT code, r²SCAN single point with density of states (20 atoms, 176 k-points, 756-point k-mesh for the density of states): 70 s on 16 vCPUs (Intel Xeon)."]}}